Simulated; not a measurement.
{"formula": "Cs2RhCl4F2", "space_group": "C2/m", "property": "effective masses", "method": {"name": "r²SCAN+rVV10 without spin–orbit coupling or phonons, as the bare bands' conductivity masses, averaged over each edge's carriers at 300 K", "program": "The DFT code and BoltzTraP2 26.3.1"}, "notes": ["A carrier's mass is the harmonic mean over directions.", "The distance to the next band is the least at one k-point, among the states within 0.1 eV of the edge.", "A density-of-states mass is that of one band with both spins which would hold as many carriers.", "The moments are held in their order, which a real crystal may have lost at 300 K. Another order, even of nearly the same energy, can halve or double a heavy mass.", "Coordinates of k are in the reciprocal axes of the conventional cell.", "The remaining notes are on the crystal's structure and ground state.", "Without a U, the gap in r²SCAN+rVV10 of a compound with moments on an open d shell can be several times too narrow.", "r²SCAN+rVV10 can choose the wrong magnetic order, or give one to a crystal that really has none."], "caution": "Some of these results are doubtful; see the notes after them.", "values": {"electron_mass_mₑ": 14, "electron_masses_by_direction_mₑ": {"at 6° from c": 10, "at 6° from the normal to the bc plane": 15, "along b": 20}, "electron_density_of_states_mass_mₑ": 5.4, "effective_density_of_conduction_states_at_300_K_per_cm3": 3.2e+20, "conduction_bottom_at": "zone-boundary point k = (0, 0, 0.5)", "distance_to_the_next_conduction_band_of_its_spin_eV": 1.65, "distance_to_the_conduction_bottom_of_the_other_spin_eV": 1.47, "hole_mass_mₑ": 8.0, "hole_masses_by_direction_mₑ": {"along b": 4.3, "along c": 8.6, "normal to the bc plane": 44}, "hole_density_of_states_mass_mₑ": 8.0, "effective_density_of_valence_states_at_300_K_per_cm3": 5.7e+20, "valence_top_at": "zone-boundary point k = (0.5, 0.5, −0.5)", "distance_to_the_next_valence_band_of_its_spin_eV": 0.0, "distance_to_the_valence_top_of_the_other_spin_eV": 0.22}, "structure": {"cell": {"a": 12.283, "b": 6.85, "c": 6.898, "beta": 124.08}, "sites": [["Cs", "4i", 0.2495, 0, 0.7224], ["Rh", "2a", 0, 0, 0], ["Cl", "8j", 0.0147, 0.2395, 0.7772], ["F", "4i", 0.188, 0, 0.2158]], "relaxed_in": "r²SCAN+rVV10", "starting_structure": "a calculated one, made by putting other elements into a structure from the Materials Project or the Crystallography Open Database and relaxing it with the learned potential PET-OMat"}, "ground_state": {"method": "r²SCAN+rVV10", "program": "dft", "energy_above_hull_meV_per_atom": 32, "magnetic_order": "ferromagnetic", "kind_of_order_is_decided_in_this_method": false}, "notes_on_the_results": {"notes": ["The gap of these bands, 0.30 eV, is well under HSE06's, 1.73, so their edges may be other states than the real ones, or have other shapes.", "The remaining notes are on the crystal's structure and ground state.", "The crystal's relaxation began in space group I4/mmm with 9 atoms in the primitive cell, and didn't keep that symmetry.", "The magnetic order is undecided, since the lowest states are too close to rank with confidence.", "The gap depends on the order: in r²SCAN+rVV10 and on the same k-points, another state, with opposed spins and no net moment, has a gap that is 0.09 eV wider.", "The ground state leaves out spin–orbit coupling, which is strong on Rh, and can change or remove the moments, and with them the order and any gap."], "on_the_method": {"known_error": "We have no test on magnets or on bands as narrow as its electrons' and holes', whose masses depend strongly on the functional, and whose real carriers often hop as small polarons."}}, "run_times": {"this_property": ["r²SCAN+rVV10 single point with band energies, 5 runs (9 atoms, 180 k-points, spin-polarised): from 16 s (bands at 68 k-points) to 50 s (bands at 320 k-points) on 16 vCPUs, summing to 2.8 min.", "BoltzTraP2, band interpolation and Boltzmann transport (9 atoms, 7 bands, 591 irreducible k-points): 7 s on 4 vCPUs (AMD EPYC).", "Together these used 46 vCPU-minutes."]}}